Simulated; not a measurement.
{"formula": "Bi2SiO5", "space_group": "Cmc2_1", "property": "point defect", "of": {"defect": "Cl on O's site", "site": ["O", "8b", 0.2512, 0.4864, 0.2248]}, "method": {"name": "DD-RSH-CAM supercell at one k-point, with the atoms held where r²SCAN left them after a search in PBEsol, and corrected for its size", "program": "VASP 6.6.1, with our DFT code for the band gap and the permittivities, and pydefect 0.10.1 for the correction", "known_error": "Seventeen donors' levels were 0.19 eV from measured ones on average, but the six deeper than 0.1 eV were 0.4 off and the worst 1.7."}, "notes": ["Only the nearest neighbours are listed, so longer bonds may be left out.", "In our tests on nine oxides of Zn, Cd or main-group metals, DD-RSH-CAM's gap was always wider than the measured one, by 0.7 eV on average. So this gap may be too wide, and levels may lie nearer one edge or both than is given.", "The remaining notes are on the crystal's structure and ground state.", "With spin–orbit coupling a gap in r²SCAN is usually too narrow, so it needn't be nearer the real one than the gap without."], "values": {"host_band_gap_eV": 4.92, "stable_charges": [1, 0], "further_charges_may_be_stable": true, "transition_levels": [{"charges": "+1/0", "above_valence_band_eV": 4.81, "below_conduction_band_eV": 0.11}]}, "structure": {"cell": {"a": 15.236, "b": 5.49, "c": 5.34}, "sites": [["Bi", "8b", 0.1654, 0.2186, 0], ["Si", "4a", 0, 0.3223, 0.4382], ["O", "4a", 0, 0.4777, 0.7036], ["O", "8b", 0.0909, 0.1741, 0.4179], ["O", "8b", 0.2512, 0.4864, 0.2248]], "relaxed_in": "r²SCAN", "starting_structure": "a calculated one from the Materials Project"}, "ground_state": {"method": "r²SCAN", "program": "our DFT code", "energy_above_hull_meV_per_atom": 11, "magnetic_order": "none"}, "notes_on_the_results": {"notes": ["Charges from +1 to −1 were calculated, in a supercell of 64 atoms whose images lie 9.7 Å apart. There, at one mean-value k-point, away from Γ, VASP relaxed ten defect structures with PBEsol, and then, with r²SCAN, the best at each charge that the defect held. A relaxation stops, often at its first step in the second functional, once it is predicted to gain under 4 meV more in the first or 8 meV in the second, and that gain is counted. One that runs out of steps may have up to 50 meV left. The size correction (after Kumagai and Oba) uses a static permittivity of 16 to 46 by axis. Of three sites it is on the one that is lowest at a charge of +1, by 0.15 and 1.41 eV in PBEsol. Its other charges were started only there, and on another site its levels may differ.", "VASP then ran DD-RSH-CAM on two of the defect's structures and on the perfect cell, with the atoms held. Those are the states that were stable in r²SCAN or might become so, and the hybrid hasn't tested any other charge. The valence-band top is the perfect cell's highest level, moved by r²SCAN's step from its k-point to the true top, and the gap of 4.9 eV is DD-RSH-CAM's by our DFT code. These values leave out spin–orbit coupling, which narrows the ground state's gap by 0.35 eV. DD-RSH-CAM's share of exact exchange falls from 100% at short range to 22% at long range, which is the inverse of the crystal's electronic permittivity, and is half way between at 0.4 Å.", "As the Fermi level rises through the gap, the defect's charge goes from +1 to 0. (+1/0) lies 4.81 eV above the valence-band top and 0.11 eV below the conduction-band bottom. No negative state was found to be stable in the gap (but no starting structure put a second electron into the first one's distortion).", "Counting from the valence-band top, the study from r²SCAN's energies, in HSE06's gap of 4.0 eV, has (+1/0) at 3.82 eV. That puts (+1/0) 0.20 eV below HSE06's conduction-band bottom. That study's energy at a charge of 0 isn't plain r²SCAN's, whose self-interaction tends to spread a carrier. The trapped electron's energy is taken from its orbital, as calculated in the same structure without that carrier.", "At a charge of +1, it has 4 Bi at 2.66 to 2.76 Å and 6 O at 2.72 to 3.22 Å, where O had 4 Bi at 2.16 to 2.55 Å and 6 O at 2.67 to 3.16 Å, and lies 0.3 Å off the site. At a charge of 0, with one unpaired electron and 70% of the atoms' spin on one Bi, it has 4 Bi at 2.60 to 2.98 Å and 6 O at 2.70 to 3.13 Å, where O had 4 Bi at 2.16 to 2.55 Å and 5 O at 2.67 to 3.16 Å, and lies 0.7 Å off the site.", "The remaining notes are on the crystal's structure and ground state.", "Without spin–orbit coupling, a wide gap in r²SCAN of an oxide of Bi is typically within about 10% of the measured edge of absorption."]}, "run_times": {"this_property": ["Our DFT code, r²SCAN DFPT permittivity and Born charges with their ground state (16 atoms, 36 k-points, 36-point k-mesh for the density and further k-points of its own for the field's response): 14 s on 16 vCPUs (AMD EPYC).", "Our DFT code, RPA@r²SCAN dielectric matrix at one q-point with its ground state (16 atoms, 4 k-points, 932 empty bands, 150 eV screening cutoff): 20 s on 16 vCPUs (AMD EPYC).", "Our DFT code, DD-RSH-CAM single point (16 atoms, 24 k-points): 34 s on 16 vCPUs (AMD EPYC).", "Our DFT code, HSE06 single point (16 atoms, 24 k-points): 20 s on 16 vCPUs (AMD EPYC).", "Our DFT code, r²SCAN single point with band energies (16 atoms, 100 k-points, bands at 4 k-points): 19 s on 4 vCPUs (AMD EPYC).", "Our DFT code, r²SCAN DFPT Γ-point phonons, permittivity and Born charges with their ground state (16 atoms, 36 k-points, 36-point k-mesh for the density and further k-points of its own for the field's response): 72 s on 4 vCPUs (AMD EPYC 9R05).", "Our DFT code, r²SCAN DFPT Γ-point phonons with their ground state (16 atoms, 200 k-points): 54 s on 16 vCPUs (AMD EPYC).", "pydefect, finite-size charge corrections, 13 runs: 2 to 6 s each on 4 vCPUs, summing to 46 s.", "Its runs, timed or not, include those on the perfect crystal, and the semilocal search for the defect's structures."]}}